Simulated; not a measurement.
{"formula": "CaSnTeO6", "space_group": "P-31c", "property": "Seebeck coefficient against doping and temperature", "of": {"carriers": "electrons"}, "method": {"name": "Boltzmann equation at a constant relaxation time, on r²SCAN's bands with spin–orbit coupling", "program": "The DFT code and BoltzTraP2 26.3.1", "known_error": "In our only tests with gaps over 1 eV in r²SCAN, on three oxides and TiCoSb, whose gaps reach 2.2 eV, it fell short of all 14 measured coefficients, typically by a third. Our checks add no k-points between the lines that a note describes, so a value can occasionally be off by several times what they show, above all where many bands cross near an edge, as in a supercell."}, "notes": ["Each mass is that of one parabolic band with as many electrons and the same conductivity or Seebeck coefficient.", "The values without an axis are for grains of all orientations side by side.", "While one sign of carrier conducts, the coefficient depends on how the relaxation time changes with energy, and not on its length. The second set of values has scattering in proportion to the density of states, which in doped crystals missed measurements by more, nearly always falling short, and sometimes had the wrong sign.", "The highest power factor is sought among the dopings of 10¹⁷ to 10²¹ per cm³ that give the coefficient the carriers' own sign, and leave the Fermi level within 0.5 eV of the gap.", "Doping only moves the Fermi level in the static crystal's bands, which is crude at 10²¹ per cm³. Phonon drag and polarons are left out, and whether the crystal can be so doped or so heated isn't calculated.", "The remaining notes are on the crystal's structure and ground state.", "The gap in r²SCAN is typically 20 to 30% too narrow, by our tests."], "caution": "Some of these results are doubtful; see the notes after them.", "values": {"net_doping_per_cm3": [1e+18, 1e+19, 1e+20, 1e+21], "seebeck_coefficient_microvolt_per_K": {"300 K": [-386, -197, -61, null], "600 K": [-477, -282, -113, null], "900 K": [-532, -335, -155, null]}, "seebeck_coefficient_with_scattering_by_density_of_states_microvolt_per_K": {"300 K": [-340, -156, -35, null], "600 K": [-427, -234, -73, null], "900 K": [-478, -282, -106, null]}, "seebeck_coefficient_by_axis_microvolt_per_K": {"a": {"300 K": [-386, -198, -61, null], "600 K": [-478, -283, -114, null], "900 K": [-532, -336, -156, null]}, "c": {"300 K": [-385, -196, -60, null], "600 K": [-476, -281, -112, null], "900 K": [-529, -333, -152, null]}}, "conductivity_over_relaxation_time_1e18_per_ohm_m_s": {"300 K": [0.064, 0.63, 5.9, null], "600 K": [0.061, 0.6, 5.7, null], "900 K": [0.058, 0.58, 5.5, null]}, "conductivity_over_relaxation_time_by_axis_1e18_per_ohm_m_s": {"a": {"300 K": [0.07, 0.7, 6.5, null], "600 K": [0.068, 0.67, 6.3, null], "900 K": [0.064, 0.64, 6.1, null]}, "c": {"300 K": [0.05, 0.5, 4.5, null], "600 K": [0.048, 0.47, 4.4, null], "900 K": [0.045, 0.45, 4.2, null]}}, "fermi_level_above_the_conduction_band_bottom_eV": {"300 K": [-0.05, 0.02, 0.17, null], "600 K": [-0.16, -0.03, 0.16, null], "900 K": [-0.29, -0.1, 0.13, null]}, "conductivity_mass_in_electron_masses": {"300 K": [0.44, 0.45, 0.48, null], "600 K": [0.46, 0.47, 0.5, null], "900 K": [0.49, 0.49, 0.52, null]}, "seebeck_mass_in_electron_masses": {"300 K": [0.43, 0.44, 0.45, null], "600 K": [0.44, 0.44, 0.45, null], "900 K": [0.45, 0.45, 0.46, null]}, "highest_power_factor_over_relaxation_time_1e10_W_per_m_K2_s": {"300 K": 2.7, "600 K": 7.4, "900 K": 13}, "doping_at_that_power_factor_per_cm3": {"300 K": 2e+19, "600 K": 7e+19, "900 K": 1e+20}, "seebeck_coefficient_at_that_power_factor_microvolt_per_K": {"300 K": -134, "600 K": -134, "900 K": -137}, "gap_of_these_bands_eV": 3.49}, "structure": {"cell": {"a": 5.285, "c": 9.99}, "sites": [["Ca", "2b", 0, 0, 0], ["Sn", "2c", "1/3", "2/3", 0.25], ["Te", "2d", "2/3", "1/3", 0.25], ["O", "12i", 0.0191, 0.3767, 0.6413]], "relaxed_in": "r²SCAN", "starting_structure": "a calculated one from the Alexandria database"}, "ground_state": {"method": "r²SCAN", "program": "dft", "energy_above_hull_meV_per_atom": 0, "magnetic_order": "none"}, "notes_on_the_results": {"notes": ["The bands have a gap of 3.49 eV, against a gap of 3.48 eV without spin–orbit coupling.", "Within 0.3 eV of their bottom, the conduction bands have minima at Γ (one valley).", "The sums count the calculated bands' states within 1.2 eV of the band edges, with BoltzTraP2's limit on the Fermi function's argument (fd._FD_XMAX) set to 60. For the second set, our script finds the mean squared velocity at each energy in bins of 0.005 meV, on up to eight randomly shifted k-meshes.", "BoltzTraP2 interpolated the bands from 166 k-points that symmetry leaves distinct, and misses further points near the edges by about 3 meV. The crystal's lattice planes lie up to 10.0 Å apart, so each k-point near a band edge was put on a line of 16 across the zone, at right angles to those planes. As a check, the sums were repeated with lines of half as many, and with a Fourier series that is smoother from one line to the next, each time with other random shifts. That changes the given tables of Seebeck coefficients and conductivities by 2% or less, with a coefficient's size taken as at least 86 μV/K and at most 500.", "A null Seebeck coefficient at one doping is where the Fermi level would lie over 0.5 eV beyond the gap, which wasn't calculated."]}, "run_times": {"this_property": ["r²SCAN+SOC single point with band energies, 3 runs (18 atoms, 48 k-points): from 15 s (bands at 6 k-points) to 43 s (bands at 58 k-points) on 16 vCPUs (Intel Xeon), summing to 74 s.", "r²SCAN+SOC single point with band energies (18 atoms, 48 k-points, bands at 120 k-points): 2.0 min on 16 vCPUs (Intel Xeon).", "BoltzTraP2, band interpolation and Boltzmann transport, 3 runs (18 atoms, 16 bands): from 23 s (166 irreducible k-points) to 24 s (94 irreducible k-points) on 4 vCPUs (AMD EPYC), summing to 71 s.", "BoltzTraP2, band interpolation and search for valleys (18 atoms, 16 bands, 52 irreducible k-points): 3 s on 4 vCPUs (AMD EPYC).", "Together these used 57 vCPU-minutes."]}}